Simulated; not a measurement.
{"material": "amorphous SiO₂/largely crystalline HfO₂ with an oxide layer of 75% Sm and 25% Zr", "family": "dipole layers between amorphous silica and largely crystalline hafnia", "design": {"dopant": "Zr", "codopant": "Sm", "share": 75}, "added_cations_1e14_per_cm2": {"Sm": 5.44, "Zr": 1.81}, "method": "Learned potentials made this structure. NEP89 quenched the two films, and PET-MAD relaxed them, and then, with every mass set to 25 u, melted the middle of the stack at 5000 K, held it at 3200 K for 4.5 ps, cooled it to 1400 K in 9 ps and then to 100 K, and relaxed it. r²SCAN in our DFT code at 500 eV (PAW, Γ point, dipole correction) then relaxed it for up to 12 steps, towards 0.12 eV/Å. Atoms tagged 0 stayed where the potentials put them, and those tagged 2 moved as one body. The undoped stacks' and crystalline oxides' values were calculated beforehand in our DFT code, with the same PAW files. A threshold shift is the vacuum step of a blank, which is the same stack with a layer of HfO₂, less this stack's. The learned potential is poor for open 4f shells, so it melted Y in place of Sm, and only the DFT relaxation tells the two apart. There Sm is trivalent, with its 4f electrons held in the core, so their levels are left out of the gap.", "check_against_measurements": "This method missed its check: for six elements, differences between mean shifts were 0.32 V off, where 0.25 was allowed and predicting no change gives 0.44. That supports a large change's direction, and not its size. The other quantities are unchecked. No measured shift was compared for Sm. No measured shift was compared for Zr.", "limits": "There is no silicon channel, gate metal or fixed charge, and the layer was put at the interface by hand. The potentials have no explicit long-range electrostatics. PET-MAD's energies favour large dipoles more than r²SCAN's do, so it probably exaggerates differences between layers. The slab's free faces can set its gap. The melt's height is fixed by an assumed volume for each oxide, which the added thickness mostly repeats.", "note": "This is one small glass. Its step scatters from glass to glass by 0.6 to 1.2 V, depending on the layer, so only the mean of many is a prediction. A state's shares are as our DFT code divides it among the atoms, and another division would give other shares.", "caution": "Some of these results are doubtful; see the notes after them.", "zero_of_the_shifts": "The blank only adds HfO₂ to HfO₂, which should shift nothing, yet its vacuum step lies 0.26 ± 0.05 V from that of the stack with no layer, for an unknown cause. So the zero of these shifts is unsure by about that much, and those from the blank were mostly more negative than the measured ones.", "threshold_shift_of_all_cells_V": {"mean": -0.406, "standard_error": 0.067, "cells": 128, "mean_from_the_stack_with_no_layer": -0.142}, "r2SCAN": {"vacuum_step_hafnia_less_silica_eV": -0.691, "slab_gap_eV": 4.24, "highest_filled_state_shares": {"O": 0.94, "Si": 0.0, "Hf": 0.04, "Sm": 0.01, "Zr": 0.0}, "lowest_empty_state_shares": {"O": 0.57, "Si": 0.1, "Hf": 0.03, "Sm": 0.24, "Zr": 0.06}, "threshold_shift_V": -0.316, "largest_force_left_eV_per_angstrom": 0.094, "dopants": {"Sm": {"effective_coordination_number": 5.29, "oxygen_bond_angstrom": 2.322, "share_of_its_oxygens_on_Si": 0.5, "share_of_its_oxygens_on_Hf": 0.61}, "Zr": {"effective_coordination_number": 5.33, "oxygen_bond_angstrom": 2.085, "share_of_its_oxygens_on_Si": 0.36, "share_of_its_oxygens_on_Hf": 0.64}}, "Si_O_Si_bridges": 42, "oxygens_on_one_Si": 12, "O_O_bonds": 0}, "structure_from_the_learned_potentials": {"cell_angstrom": [10.5, 10.5, 29.0], "elements": "O Si O Si O O O O O O Si O Si O O O O Si O Si O O O Si O O Si O O O O Si Si Si O O Si O Si O O O O O O O Si Si Si O Si O Si Si O Si O O O O Si O Si Si O O O O O O Si O O Hf O O Hf Hf Hf Hf O Hf O O Hf O Hf Hf Hf Hf O Hf O O O Hf O O Hf Hf O O O O O O O O O O O Hf Hf O O O O O Hf O Hf Hf O Hf Hf O O O Hf O O O O O O O Hf O O O O O O O Sm Sm O O Zr Zr Sm Sm O O O O O Sm Sm O O O O O O", "tags": "011100111010010010100100011001100000111000110001110100000111101111111011211212222112122221111221122112222122121211212221211211122221121111121211111111111111111111111", "positions_angstrom": [[3.092, 1.121, 7.605], [0.032, 8.78, 11.547], [5.439, 5.944, 9.679], [5.943, 9.063, 10.916], [2.183, 6.984, 5.813], [3.866, 6.94, 7.854], [1.4, 2.043, 9.764], [10.333, 7.843, 10.241], [3.14, 1.074, 11.441], [9.058, 6.115, 8.522], [2.848, 10.005, 10.883], [5.565, 9.463, 7.446], [1.804, 0.98, 8.57], [0.502, 5.343, 10.333], [3.583, 2.873, 5.79], [0.832, 9.074, 6.452], [4.137, 9.26, 14.127], [8.568, 6.41, 7.012], [2.184, 10.133, 9.415], [7.041, 9.083, 8.008], [3.903, 4.361, 8.087], [9.94, 8.051, 12.842], [1.005, 6.893, 8.125], [4.42, 4.039, 6.573], [9.868, 6.897, 6.123], [5.967, 7.661, 11.706], [8.237, 0.429, 11.503], [9.535, 0.22, 5.444], [8.294, 2.97, 8.073], [0.956, 1.755, 12.587], [4.362, 9.426, 10.784], [8.001, 0.454, 5.976], [0.483, 0.132, 6.178], [3.167, 1.306, 5.999], [6.786, 10.088, 5.239], [8.024, 4.979, 6.389], [9.189, 7.599, 14.254], [7.678, 5.723, 11.294], [8.39, 4.37, 11.92], [7.524, 7.674, 7.254], [7.779, 2.079, 5.798], [0.487, 0.898, 7.625], [6.836, 8.907, 9.584], [1.848, 5.954, 12.675], [7.997, 10.326, 7.506], [5.934, 3.531, 6.78], [3.774, 6.914, 6.209], [7.762, 2.694, 9.649], [1.876, 2.152, 11.318], [1.674, 9.195, 11.725], [7.532, 3.424, 6.722], [5.216, 5.306, 12.243], [3.947, 5.738, 8.961], [5.308, 9.598, 5.849], [4.627, 8.132, 5.498], [0.841, 7.464, 6.601], [4.285, 0.281, 5.432], [6.249, 3.046, 10.132], [6.831, 10.038, 11.881], [7.968, 10.414, 17.887], [1.189, 1.692, 14.245], [4.343, 5.45, 5.745], [10.447, 6.514, 9.32], [6.097, 6.118, 11.161], [8.8, 3.504, 10.618], [10.191, 1.889, 14.907], [2.478, 3.672, 11.466], [2.947, 5.883, 10.191], [9.61, 10.083, 11.305], [1.712, 0.873, 5.367], [1.878, 5.26, 11.243], [8.313, 1.358, 12.781], [3.732, 3.098, 21.755], [6.502, 4.58, 18.13], [10.346, 6.846, 15.044], [8.933, 8.344, 23.709], [1.552, 8.364, 17.911], [10.23, 3.093, 23.337], [2.318, 8.346, 22.237], [4.982, 3.094, 23.339], [6.453, 10.094, 21.947], [6.269, 1.292, 17.354], [4.479, 1.536, 16.238], [8.982, 6.593, 21.752], [9.166, 10.35, 19.558], [8.932, 1.346, 23.709], [10.229, 6.593, 23.337], [10.231, 10.093, 23.338], [7.566, 1.344, 22.234], [3.662, 3.645, 15.849], [0.099, 6.908, 18.509], [3.711, 3.208, 19.53], [7.139, 3.716, 12.831], [8.982, 10.092, 21.752], [3.684, 8.347, 23.713], [1.162, 5.022, 18.219], [7.691, 4.77, 20.075], [3.683, 4.85, 23.713], [2.317, 4.847, 22.238], [3.74, 6.595, 19.679], [8.644, 8.994, 14.981], [0.874, 4.844, 23.76], [3.683, 1.347, 23.712], [8.933, 4.845, 23.71], [1.204, 6.596, 21.948], [5.353, 2.759, 18.503], [8.983, 3.094, 21.751], [6.126, 8.343, 23.757], [5.553, 0.096, 18.826], [6.455, 3.093, 21.949], [10.236, 1.503, 19.287], [4.981, 10.093, 23.338], [6.218, 5.135, 14.455], [8.177, 8.371, 19.944], [6.125, 1.343, 23.76], [4.968, 8.147, 19.474], [1.204, 3.094, 21.95], [1.204, 10.096, 21.949], [7.568, 4.844, 22.234], [7.826, 1.298, 20.195], [2.316, 1.345, 22.238], [8.933, 6.421, 19.54], [10.446, 9.6, 17.999], [7.566, 8.344, 22.234], [3.853, 10.048, 19.631], [2.609, 6.554, 18.051], [2.473, 4.84, 20.127], [3.732, 10.095, 21.754], [4.98, 6.593, 23.338], [6.453, 6.593, 21.947], [3.733, 6.597, 21.753], [10.175, 4.622, 19.538], [7.758, 2.964, 17.965], [0.875, 8.344, 23.761], [7.483, 6.443, 18.084], [2.973, 1.376, 20.063], [8.958, 2.968, 19.605], [5.163, 6.841, 14.688], [0.224, 4.385, 16.709], [0.875, 1.343, 23.761], [2.921, 9.945, 17.885], [6.125, 4.843, 23.759], [2.754, 3.602, 17.795], [4.987, 5.07, 19.399], [0.587, 4.865, 14.678], [6.274, 8.66, 14.353], [2.084, 2.971, 14.615], [9.558, 4.297, 13.039], [8.327, 2.647, 14.361], [3.574, 10.148, 15.829], [3.026, 7.21, 14.318], [9.443, 0.072, 16.211], [2.288, 8.4, 16.025], [4.885, 3.559, 14.164], [7.987, 1.121, 10.06], [7.583, 1.315, 15.673], [2.417, 8.401, 20.021], [5.074, 3.188, 11.975], [6.613, 8.594, 18.179], [1.793, 0.38, 14.927], [7.764, 4.263, 15.35], [7.74, 6.84, 14.037], [5.392, 4.706, 16.438], [5.688, 9.527, 16.344], [2.701, 5.342, 15.387]]}, "structure_after_r2SCAN": {"cell_angstrom": [10.5, 10.5, 29.0], "elements": "O Si O Si O O O O O O Si O Si O O O O Si O Si O O O Si O O Si O O O O Si Si Si O O Si O Si O O O O O O O Si Si Si O Si O Si Si O Si O O O O Si O Si Si O O O O O O Si O O Hf O O Hf Hf Hf Hf O Hf O O Hf O Hf Hf Hf Hf O Hf O O O Hf O O Hf Hf O O O O O O O O O O O Hf Hf O O O O O Hf O Hf Hf O Hf Hf O O O Hf O O O O O O O Hf O O O O O O O Sm Sm O O Zr Zr Sm Sm O O O O O Sm Sm O O O O O O", "tags": "011100111010010010100100011001100000111000110001110100000111101111111011211212222112122221111221122112222122121211212221211211122221121111121211111111111111111111111", "positions_angstrom": [[3.092, 1.121, 7.605], [0.068, 8.708, 11.55], [5.429, 5.946, 9.666], [5.929, 9.074, 10.865], [2.183, 6.984, 5.813], [3.866, 6.94, 7.854], [1.412, 2.077, 9.703], [10.363, 7.771, 10.254], [3.132, 1.065, 11.388], [9.058, 6.115, 8.522], [2.843, 9.989, 10.859], [5.565, 9.463, 7.446], [1.804, 0.98, 8.57], [0.495, 5.243, 10.218], [3.583, 2.873, 5.79], [0.832, 9.074, 6.452], [4.152, 9.335, 13.846], [8.568, 6.41, 7.012], [2.15, 10.128, 9.406], [7.041, 9.083, 8.008], [3.903, 4.361, 8.087], [10.058, 7.964, 12.859], [1.005, 6.893, 8.125], [4.42, 4.039, 6.573], [9.868, 6.897, 6.123], [5.954, 7.682, 11.674], [8.279, 0.406, 11.437], [9.535, 0.22, 5.444], [8.294, 2.97, 8.073], [0.895, 1.686, 12.443], [4.36, 9.428, 10.697], [8.001, 0.454, 5.976], [0.483, 0.132, 6.178], [3.167, 1.306, 5.999], [6.786, 10.088, 5.239], [8.024, 4.979, 6.389], [9.248, 7.507, 14.234], [7.66, 5.743, 11.203], [8.39, 4.4, 11.826], [7.524, 7.674, 7.254], [7.779, 2.079, 5.798], [0.487, 0.898, 7.625], [6.856, 8.883, 9.572], [1.755, 5.918, 12.557], [7.997, 10.326, 7.506], [5.934, 3.531, 6.78], [3.774, 6.914, 6.209], [7.789, 2.658, 9.621], [1.864, 2.14, 11.252], [1.7, 9.153, 11.7], [7.532, 3.424, 6.722], [5.201, 5.331, 12.236], [3.947, 5.738, 8.961], [5.308, 9.598, 5.849], [4.627, 8.132, 5.498], [0.841, 7.464, 6.601], [4.285, 0.281, 5.432], [6.269, 2.962, 10.068], [6.82, 10.071, 11.808], [8.095, 10.233, 17.606], [1.196, 1.656, 14.087], [4.343, 5.45, 5.745], [10.45, 6.478, 9.296], [6.081, 6.125, 11.146], [8.809, 3.508, 10.552], [10.253, 2.098, 14.732], [2.461, 3.652, 11.408], [2.933, 5.882, 10.169], [9.596, 9.976, 11.304], [1.712, 0.873, 5.367], [1.837, 5.208, 11.155], [8.364, 1.367, 12.675], [3.928, 2.888, 21.442], [6.733, 4.371, 17.785], [10.329, 6.737, 15.098], [9.129, 8.134, 23.397], [1.705, 8.156, 17.67], [10.426, 2.883, 23.025], [2.514, 8.136, 21.924], [5.178, 2.884, 23.026], [6.649, 9.884, 21.634], [6.345, 1.047, 17.049], [4.48, 1.434, 15.957], [9.178, 6.382, 21.439], [9.289, 10.131, 19.266], [9.129, 1.136, 23.396], [10.426, 6.383, 23.024], [10.427, 9.882, 23.026], [7.763, 1.133, 21.921], [3.776, 3.528, 15.691], [0.292, 6.695, 18.293], [3.929, 3.008, 19.242], [7.17, 3.746, 12.748], [9.178, 9.882, 21.439], [3.88, 8.136, 23.4], [1.338, 4.841, 18.072], [7.857, 4.549, 19.743], [3.879, 4.64, 23.401], [2.513, 4.636, 21.925], [3.962, 6.378, 19.366], [8.699, 8.919, 14.904], [1.07, 4.634, 23.447], [3.879, 1.137, 23.399], [9.129, 4.635, 23.398], [1.401, 6.385, 21.636], [5.502, 2.588, 18.107], [9.18, 2.884, 21.438], [6.322, 8.133, 23.445], [5.715, -0.072, 18.602], [6.651, 2.883, 21.636], [10.353, 1.275, 18.786], [5.177, 9.883, 23.026], [6.265, 5.172, 14.391], [8.327, 8.157, 19.641], [6.322, 1.133, 23.448], [5.134, 7.95, 19.138], [1.4, 2.884, 21.638], [1.4, 9.886, 21.637], [7.764, 4.633, 21.921], [8.029, 1.123, 19.899], [2.513, 1.135, 21.925], [9.11, 6.205, 19.26], [10.581, 9.331, 17.799], [7.763, 8.134, 21.922], [4.016, 9.848, 19.338], [2.794, 6.363, 17.76], [2.682, 4.638, 19.84], [3.928, 9.885, 21.441], [5.177, 6.383, 23.025], [6.65, 6.383, 21.634], [3.929, 6.386, 21.441], [10.365, 4.434, 19.391], [7.942, 2.738, 17.672], [1.071, 8.134, 23.449], [7.73, 6.204, 17.754], [3.158, 1.183, 19.766], [9.157, 2.761, 19.275], [5.287, 6.909, 14.633], [0.338, 4.133, 16.638], [1.071, 1.133, 23.449], [3.035, 9.788, 17.623], [6.322, 4.632, 23.447], [2.884, 3.402, 17.577], [5.199, 4.856, 19.102], [0.619, 4.741, 14.578], [6.394, 8.76, 14.084], [2.292, 2.78, 14.357], [9.565, 4.344, 12.912], [8.319, 2.655, 14.26], [3.571, 10.108, 15.586], [3.122, 7.132, 14.047], [9.742, 0.058, 16.031], [2.342, 8.314, 15.756], [5.071, 3.469, 14.087], [8.073, 1.084, 9.988], [7.642, 1.184, 15.4], [2.598, 8.186, 19.727], [5.016, 3.096, 11.919], [6.79, 8.342, 17.77], [1.564, 0.282, 14.83], [7.757, 4.228, 15.357], [7.815, 6.762, 13.917], [5.395, 4.733, 16.279], [5.699, 9.588, 16.095], [2.807, 5.202, 15.146]]}, "notes_on_the_results": {"known_limit": "Where our DFT code holds a lanthanide's 4f shell in the core, it uses pslibrary's PAW files with an added f projector. That projector was set by agreement with VASP, so a repeat in VASP isn't wholly independent. "}, "run_times": ["melt and quench of 2 cells with the learned potential PET-MAD, 64 runs (165 atoms): 2,221 to 6,675 s each on 4 vCPUs (AMD EPYC, Intel Xeon).", "r²SCAN relaxation in our DFT code, 128 runs (165 atoms): 161 to 1,222 s each on 16 vCPUs (AMD EPYC, Intel Xeon).", "HSE06 single point in our DFT code, 4 runs (165 atoms): 526 to 1,057 s each on 16 vCPUs (AMD EPYC, Intel Xeon)."]}